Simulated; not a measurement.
{"formula": "Ba2Au3ZnSb4", "space_group": "P-4m2", "property": "plasma frequency and Fermi velocity", "method": {"name": "r²SCAN+rVV10", "program": "The DFT code and BoltzTraP2 26.3.1", "known_error": "In our tests on 28 metals, its plasma frequencies missed the measured ones by 13% in the median and were mostly too high, most of all in the magnets Fe and FeSn, at 1.7 and 2.6 times the measured."}, "notes": ["BoltzTraP2 interpolated the bands from 3570 irreducible k-points. The sums over the Fermi surface are at 300 K, without spin–orbit coupling. The plasma frequency is Drude's, unscreened. All electrons are taken to have one mean free path λ, which isn't calculated. Correlations that make electrons heavier are left out."], "structure": {"cell": {"a": 4.89, "c": 10.997}, "sites": [["Ba", "2g", 0, 0.5, 0.2416], ["Au", "1a", 0, 0, 0], ["Au", "2g", 0, 0.5, 0.6292], ["Zn", "1b", 0.5, 0.5, 0], ["Sb", "1c", 0.5, 0.5, 0.5], ["Sb", "1d", 0, 0, 0.5], ["Sb", "2g", 0, 0.5, 0.8751]], "relaxed_in": "r²SCAN+rVV10", "starting_structure": "a calculated one from the Alexandria database"}, "values": {"plasma_frequency_eV": 3.99, "rms_fermi_velocity_1e5_m_per_s": 8.4, "resistivity_times_mean_free_path_1e-16_ohm_m2": 28.2, "lowest_plasma_frequency_eV": 1.9, "highest_plasma_frequency_eV": 4.69, "resistivity_times_mean_free_path_along_best_axis_1e-16_ohm_m2": 20.9, "resistivity_times_mean_free_path_along_worst_axis_1e-16_ohm_m2": 91.4}, "ground_state": {"method": "r²SCAN+rVV10", "program": "dft", "energy_above_hull_meV_per_atom": 30, "magnetic_order": "none"}, "notes_on_the_results": {"notes": ["The plasma frequency is 4.69 eV in the ab plane and 1.90 along c, with a root mean square of 3.99. On their own k-mesh, these sums have 0.23 states per eV and atom at the Fermi level.", "The resistivity times λ is 20.9 × 10⁻¹⁶ Ω m² in the ab plane and 91.4 along c, with a harmonic mean of 28.2."]}, "run_times": {"this_property": ["r²SCAN+rVV10 single point with band energies, 13 runs (10 atoms, 192 k-points): from 12 s (bands at 40 k-points) to 74 s (bands at 1,350 k-points) on 16 vCPUs (AMD EPYC), summing to 9.3 min.", "BoltzTraP2, band interpolation and Boltzmann transport, 5 runs (10 atoms, 6 bands): from 5 s (40 irreducible k-points) to 17 s (1,350 irreducible k-points) on 4 vCPUs (AMD EPYC), summing to 43 s.", "BoltzTraP2, band interpolation and Boltzmann transport (10 atoms, 6 bands, 3,570 irreducible k-points): 62 s on 32 vCPUs (AMD EPYC).", "Together these used 3.1 vCPU-hours."]}}